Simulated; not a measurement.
{"formula": "CaBi5", "space_group": "Cmmm", "property": "orbital make-up of the electronic states", "method": {"name": "r²SCAN+rVV10, with Löwdin's projections of the states", "program": "our DFT code", "known_error": "In our tests on 61 crystals, our DFT code and VASP agreed within 0.05 eV on a centre and 1 point on a share nine times in ten, but another choice of orbitals often changes a share by 10 to 60% of itself, and typically moves a centre by 0.1 eV, or by 0.3 for an early metal's d and 0.7 for a metal's p."}, "notes": ["Our DFT code projects the states on free atoms' orbitals, made orthogonal by Löwdin's method, and our own script averages over energy, so counts and shares are approximate.", "A shell's centre is the mean energy of the middle 80% of its filled states, over all its element's atoms, and its marks are the means around their 10% and 90% points. Its count includes its share of the bonds, so a formally empty shell has one too.", "Energies are from the Fermi level, and states are counted down to −17 eV. A shell may have gaps between its marks, so its centre is a mean and needn't be a level. Weight in a distant band can pull a mark far out, and the centre too.", "Densities of states are of both spins, and are converged to about 5%, except beside narrow peaks and in dips. Those at the Fermi level are averaged over about 0.1 eV, so beside a steep edge they take in its tail.", "The rest of the states lies in shells that aren't named, such as most elements' outer s, or in no orbital, as between the atoms. Most metals' empty p shells aren't projected on, so their neighbours' counts and shares take in part of that weight.", "The empty d shell of Ca is projected on for the shares, and not for the counts.", "The d shell of Ca is wide enough to take in part of the neighbours' states, so its weight at the Fermi level can be too high.", "These states are calculated without spin–orbit coupling, which would split Bi 6p."], "structure": {"cell": {"a": 4.836, "b": 16.809, "c": 4.552}, "sites": [["Ca", "2a", 0, 0, 0], ["Bi", "2c", 0.5, 0, 0.5], ["Bi", "4i", 0, 0.3518, 0], ["Bi", "4j", 0, 0.18, 0.5]], "relaxed_in": "r²SCAN+rVV10", "starting_structure": "a calculated one from the Alexandria database"}, "values": {"filled_shells": {"Bi 6s": {"electrons_per_atom": 1.9, "centre_eV": -10.9, "lower_mark_eV": -12.6, "upper_mark_eV": -6.5}, "Bi 6p": {"electrons_per_atom": 3.3, "centre_eV": -2.68, "lower_mark_eV": -6.4, "upper_mark_eV": -0.6}}, "states_at_the_fermi_level_per_eV_per_atom": 0.44, "mean_states_per_eV_per_atom_in_ranges_from_the_fermi_level": {"−1.5 to 0 eV": 0.56, "−0.3 to 0 eV": 0.42, "0 to 0.3 eV": 0.46, "0 to 1.5 eV": 0.53}, "shares_at_the_fermi_level_percent": {"Bi 6p": 84, "Ca 3d": 8, "Bi 6s": 5, "the rest": 4}, "states_at_the_fermi_level_per_eV_per_atom_of_its_element": {"Ca 3d": 0.2, "Bi 6s": 0.025, "Bi 6p": 0.44}}, "ground_state": {"method": "r²SCAN+rVV10", "program": "our DFT code", "energy_above_hull_meV_per_atom": 105, "magnetic_order": "none"}, "notes_on_the_results": {"notes": ["Within 1.5 eV of the Fermi level the density of states, per eV and atom and averaged over about 0.1 eV, is highest (0.76) at the upper end of that range. Within 1.5 eV of the Fermi level it is lowest (0.41) at −0.15 eV."]}, "run_times": {"this_property": ["Our DFT code, r²SCAN+rVV10 single point with density of states, 2 runs (6 atoms, 8×8×8 k-mesh, 2,940-point k-mesh for the density of states): 21 to 28 s each on 16 vCPUs (AMD EPYC).", "Of these, the runs added for the analysis of the shells (methods run: r²SCAN+rVV10) used 5.6 vCPU-minutes.", "Of these, the runs added for the analysis of the Fermi level (methods run: r²SCAN+rVV10) used 7.5 vCPU-minutes.", "A calculation may also rest on runs that weren't added for it."]}}